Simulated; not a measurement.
{"formula": "La3NiAlS7", "space_group": "P6_3", "property": "relaxed structure and formation energy", "method": {"name": "r²SCAN", "program": "dft", "known_error": "On compounds other than oxides and halides in our tests, it missed measured formation enthalpies by 0.06 eV per atom and volumes by 1.6% on average."}, "notes": ["The hull is built from a list of measured and predicted phases of these elements, in the same method. Most of those were relaxed by a learned potential and then loosely by DFT, which in a few left the potential's cell as it was.", "In our tests the cohesive energies of 22 transition metals missed by 0.4 eV per atom on average, and a compound carries its elements' errors in proportion.", "A label such as S1 counts that element's sites, in the structure's order.", "Our list of phases has no other structure of this formula, so none was compared.", "r²SCAN can choose the wrong magnetic order, or give one to a crystal that really has none."], "caution": "Some of these results are doubtful; see the notes after them.", "structure": {"cell": {"a": 10.096, "c": 6.191}, "sites": [["La", "6c", 0.1471, 0.3744, 0], ["Ni", "2a", 0, 0, 0.3124], ["Al", "2b", "1/3", "2/3", 0.4237], ["S", "2b", "1/3", "2/3", 0.7827], ["S", "6c", 0.0893, 0.2223, 0.573], ["S", "6c", 0.0988, 0.5765, 0.2808]], "relaxed_in": "r²SCAN", "before_relaxation": {"source": "a calculated one from the Materials Project", "space_group": "P6_3", "cell": {"a": 10.261, "c": 5.895}, "sites": [["La", "6c", 0.1291, 0.3683, 0], ["Ni", "2a", 0, 0, 0.2607], ["Al", "2b", "1/3", "2/3", 0.4179], ["S", "2b", "1/3", "2/3", 0.7937], ["S", "6c", 0.0766, 0.2203, 0.5101], ["S", "6c", 0.103, 0.589, 0.2715]]}}, "values": {"formation_energy_eV_per_atom": -1.958, "energy_above_hull_meV_per_atom": 0, "cohesive_energy_eV_per_atom": 5.35, "band_gap_eV": 1.69, "gap_is_direct": false, "least_direct_gap_eV": 1.76, "density_g_per_cm3": 4.42, "volume_Å3_per_atom": 22.77, "magnetic_order": "antiferromagnetic", "kind_of_order_is_decided_in_this_method": true, "net_moment_μB_per_formula_unit": 0.0, "dimensions_of_bonding": 3, "is_polar": true, "nearest_neighbours_Å": {"Al–S": 2.22, "Ni–S": 2.45, "La–S": 2.89}, "neighbours": {"La": "8 S (7 at 2.89 to 3.08 and 1 at 3.79 Å), 1 Ni at 3.50 Å and 1 Al at 3.68 Å [1 more S at 4.15 Å]", "Ni": "6 S (3 at 2.45 and 3 at 2.54 Å) [NiS₆ octahedron, angles 84 to 94°]", "Al": "4 S (1 at 2.22 and 3 at 2.25 Å) [AlS₄ tetrahedron, angles 106 to 113°]", "S1": "1 Al at 2.22 Å and 3 La at 2.92 Å", "S2": "2 Ni at 2.45 and 2.54 Å (77° apart) and 4 La (3 at 2.89 to 2.97 and 1 at 3.79 Å)", "S3": "1 Al at 2.25 Å and 3 La (1 at 2.90, 1 at 2.98 and 1 at 3.08 Å)"}, "shortest_distances_of_other_pairs_Å": {"Ni–Ni": 3.1}, "lowest_mixture_of_other_formulas": [{"formula": "La9Al5S21", "space_group": "R3", "share_of_atoms": 0.583, "formation_energy_eV_per_atom": -2.112, "structure_is_from": "the Materials Project"}, {"formula": "La2S3", "space_group": "Pnma", "share_of_atoms": 0.25, "formation_energy_eV_per_atom": -2.517, "structure_is_from": "the Materials Project"}, {"formula": "NiS", "space_group": "P6_3/mmc", "share_of_atoms": 0.167, "formation_energy_eV_per_atom": -0.486}], "energy_above_that_mixture_meV_per_atom": -16}, "notes_on_the_results": {"notes": ["DFT reaches this structure both by itself and after a learned potential has taken the relaxation's first steps. No distortion of lower symmetry was looked for, except any that an order of spins or orbitals brings, so the crystal may be unstable against one.", "The crystal's relaxation moved far from the starting structure.", "The formation energy is relative to double hcp La, ferromagnetic fcc Ni, fcc Al and orthorhombic S₈.", "The relaxed crystal is itself among the listed phases, one from the Materials Project, and the Materials Project or the COD lists a sample in its space group.", "The band gap is indirect, from a point near k = (0.25, 0.08, 0.24) to L. The least direct gap lies at a point near k = (0.17, 0.08, 0.29). Here k is in the reciprocal axes of the conventional cell.", "Without a U, the gap in r²SCAN of a compound with moments on an open d shell can be several times too narrow."]}, "run_times": {"relaxation_and_ground_state": ["The learned potential PET-OMat, first guess at the structure, which DFT may not use (24 atoms): 11 s on 4 vCPUs (AMD EPYC).", "r²SCAN single point, 4 runs (24 atoms, 36 k-points): from 27 s (light settings) to 75 s (spin-polarised) on 4 vCPUs (AMD EPYC), summing to 3.8 min.", "r²SCAN single point, 8 runs (spin-polarised): from 13 s (24 atoms, 36 k-points, light settings) to 73 s (48 atoms, 32 k-points, light settings) on 16 vCPUs (AMD EPYC), summing to 5.8 min.", "r²SCAN relaxation, 2 runs (24 atoms, spin-polarised): 82 s (36 k-points, 6 steps) and 1.9 min (16 k-points, 10 steps) on 16 vCPUs (AMD EPYC).", "r²SCAN single point with band energies, 2 runs (24 atoms, 96 k-points, spin-polarised): 65 s (bands at 32 k-points) and 83 s (bands at 64 k-points) on 16 vCPUs (AMD EPYC).", "Together these used 3.3 vCPU-hours."]}}